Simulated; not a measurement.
{"material": "Ti₃Pt₅ on ZnTe(110)", "family": "metallic compounds on III–V and II–VI semiconductors", "design": {"semiconductor": "ZnTe", "face": "(110)", "contact": "Ti3Pt5"}, "name": "Ti₃Pt₅ on ZnTe(110)", "semiconductor": "ZnTe", "semiconductor_face": "(110)", "contact": "Ti3Pt5", "contact_structure": "relaxed from COD 1522192", "contact_space_group": "Ibam", "spin": "none, so any magnetic order is left out", "terminating_element": null, "segregated_element": null, "method": "Periodic cells of alternating semiconductor and contact, each with two interfaces and its own orientation of the contact, which takes the strain. The learned potential PET-MAD chose each cell's endings and arrangement. Our DFT code then relaxed all but the semiconductor's middle in r²SCAN (PAW, 480 eV). A barrier joins r²SCAN's Fermi level to the bulk's HSE06 band edges through the electrostatic potential in that middle, with spin–orbit coupling in the valence edge. It and the interface energy are means of the cell's two interfaces. The interface energy is against the bulk semiconductor and the strained contact, whose strain energy is the learned potential's, at the chemical potentials given, which are in the middle of any range that is left free, and against the pure element for any added atoms. That with no reservoir has each cell at the potentials that favour it least, of those that the two crystals allow. A relaxation has settled once its forces are under 0.12 eV/Å and the next step promises under 0.03 eV, or once they are under 0.35 eV/Å and two steps have gained under 0.03 eV.", "check_against_measurements": {"summary": "This method failed its comparison with measurements on such contacts. Against 47 published barriers of cleanly laid contacts on III–V crystals, nearly all pure metals and two on an antimony-covered face, it was 0.30 eV off (root mean square), and 0.19 eV too low on average. The difference between two contacts on one crystal was 0.22 eV off, which is worse than the 0.17 eV of predicting none, though the difference between two semiconductors under one metal did beat that. These compounds, the ordered alloys and interface energies are unchecked. So these values are this method's, and aren't known to be a real contact's.", "properties": {}}, "notes": ["with one cell, the barrier is that of the arrangement found, and another search could give a different one", "every interface is clean and at 0 K; the search lets the outer 3 to 4 Å of each crystal mix, which for a reactive metal can take up most or all of the contact, as that may be only 11 Å thick", "the search is short and can miss the lowest arrangement, and the barriers have no image lowering or band bending", "the k-mesh is shifted to leave out the zone's centre, so states at a band's very edge aren't sampled; a negative barrier means that the Fermi level lies in the band, and its size is rough", "VASP supplied the band edges' small steps from the k-mesh to the true extrema, and the spin–orbit shift", "the comparison with measurements above has no II–VI crystal; in a separate one, electron barriers on ZnS, ZnTe and CdTe were nearly 0.4 eV too low"], "electron_barrier_eV": 0.87, "hole_barrier_eV": 1.09, "hse06_band_gap_eV": 1.96, "interface_energy_J_per_m2": 1.0, "interface_energy_with_no_reservoir_J_per_m2": 1.25, "values_are": "means over the cells", "cells_without_a_result": 0, "barrier_standard_error_eV": 0.14, "barrier_standard_error_is": "from the 0.14 eV by which such a contact's cells usually scatter", "chemical_potentials_against_the_elements_eV": {"Zn": -0.57, "Te": -0.57, "Ti": -1.37, "Pt": -0.82}, "cells": [{"contact_face": "(110)", "contact_strains_percent": [5.2, -0.3], "area_angstrom2": 52.9, "formula": "Pt28Te26Ti16Zn25", "electron_barrier_eV": 0.87, "hole_barrier_eV": 1.09, "interface_energy_J_per_m2": 1.0, "k_mesh": [4, 4, 1], "largest_force_eV_per_angstrom": 0.061, "relaxation_settled": true, "thickest_mixed_layer_angstrom": 0.0, "contact_atoms": 44, "contact_atoms_over_3.6_angstrom_from_the_semiconductors": 27, "structure_from_the_learned_potential": {"lattice_angstrom": [[4.324, 6.115, 0.0], [-4.324, 6.115, 0.0], [0.014, -4.278, 40.595]], "species": ["Pt", "Pt", "Pt", "Ti", "Pt", "Ti", "Ti", "Pt", "Ti", "Pt", "Pt", "Pt", "Zn", "Te", "Te", "Te", "Te", "Zn", "Zn", "Zn", "Te", "Te", "Zn", "Te", "Te", "Zn", "Zn", "Te", "Te", "Zn", "Zn", "Te", "Te", "Zn", "Zn", "Te", "Te", "Zn", "Zn", "Te", "Te", "Zn", "Zn", "Te", "Te", "Zn", "Zn", "Te", "Zn", "Zn", "Te", "Zn", "Te", "Te", "Zn", "Zn", "Zn", "Te", "Te", "Te", "Zn", "Te", "Zn", "Pt", "Pt", "Pt", "Pt", "Ti", "Ti", "Ti", "Pt", "Ti", "Pt", "Pt", "Pt", "Ti", "Pt", "Pt", "Ti", "Pt", "Pt", "Pt", "Ti", "Pt", "Ti", "Ti", "Pt", "Ti", "Pt", "Pt", "Pt", "Ti", "Pt", "Pt", "Ti"], "cartesian_positions_angstrom": [[-0.009, 6.717, -15.678], [2.215, 8.576, -15.473], [-2.231, 8.581, -15.468], [-0.008, 4.078, -14.951], [-0.011, 10.912, -14.772], [-2.163, 6.228, -14.238], [2.145, 6.227, -14.237], [-0.006, 1.55, -13.679], [-0.009, 8.476, -13.684], [-2.113, 3.911, -13.22], [2.092, 3.913, -13.211], [-0.009, 5.838, -12.647], [-0.01, 11.309, -12.267], [-2.071, 7.657, -11.804], [2.063, 7.665, -11.808], [0.002, 4.634, -9.927], [0.0, 10.734, -9.695], [2.132, 3.163, -9.558], [-2.128, 3.164, -9.558], [-0.0, 6.041, -7.637], [2.141, 7.621, -7.546], [-2.142, 7.62, -7.546], [-0.0, 0.046, -7.516], [0.0, 10.701, -5.405], [0.0, 4.586, -5.405], [2.162, 3.057, -5.405], [-2.162, 3.057, -5.405], [-2.162, 7.643, -3.243], [2.162, 7.643, -3.243], [-4.324, 6.115, -3.243], [0.0, 6.115, -3.243], [0.0, 10.701, -1.081], [0.0, 4.586, -1.081], [-2.162, 9.172, -1.081], [-2.162, 3.057, -1.081], [-2.162, 7.643, 1.081], [2.162, 7.643, 1.081], [-4.324, 6.115, 1.081], [0.0, 6.115, 1.081], [0.0, 10.701, 3.243], [0.0, 4.586, 3.243], [-2.162, 9.172, 3.243], [-2.162, 3.057, 3.243], [-2.162, 7.643, 5.405], [2.162, 7.643, 5.405], [-4.324, 6.115, 5.405], [0.0, 6.115, 5.405], [0.001, 10.698, 7.545], [-2.154, 9.171, 7.552], [2.159, 9.171, 7.552], [0.001, 4.578, 7.604], [0.003, 0.048, 9.635], [-2.138, 7.634, 9.725], [2.142, 7.636, 9.726], [0.004, 6.096, 9.772], [2.198, 3.141, 11.775], [-2.18, 3.142, 11.778], [0.007, 10.81, 11.795], [0.01, 4.559, 12.02], [1.997, 7.942, 14.206], [0.01, 11.936, 14.208], [-1.981, 7.94, 14.208], [0.009, 4.424, 14.74], [0.009, 9.653, 15.402], [2.223, 5.541, 15.635], [-2.206, 5.537, 15.634], [0.006, 1.824, 16.048], [0.007, 7.075, 16.157], [2.114, 3.235, 16.737], [-2.102, 3.232, 16.742], [0.008, 4.707, 17.307], [0.006, 11.505, 17.476], [-2.21, 6.984, 17.917], [2.219, 6.982, 17.923], [0.005, 8.845, 18.163], [0.007, 2.454, 18.877], [-2.181, 4.424, 19.135], [2.19, 4.42, 19.139], [0.003, 6.4, 19.385], [0.005, 12.218, 20.117], [-2.167, 8.018, 20.377], [2.182, 8.024, 20.38], [0.006, 9.559, 20.822], [0.003, 4.216, 21.055], [2.165, 5.645, 21.548], [-2.158, 5.645, 21.552], [0.006, 7.075, 22.032], [0.004, 1.735, 22.248], [2.192, 3.255, 22.673], [-2.18, 3.256, 22.68], [0.004, 11.298, 22.982], [0.006, 4.916, 23.706], [-2.177, 6.873, 23.951], [2.185, 6.873, 23.955], [0.003, 8.827, 24.207]]}, "structure_relaxed_in_r2scan": {"lattice_angstrom": [[4.324, 6.115, 0.0], [-4.324, 6.115, 0.0], [0.013, -4.169, 40.556]], "species": ["Pt", "Pt", "Pt", "Ti", "Pt", "Ti", "Ti", "Pt", "Ti", "Pt", "Pt", "Pt", "Zn", "Te", "Te", "Te", "Te", "Zn", "Zn", "Zn", "Te", "Te", "Zn", "Te", "Te", "Zn", "Zn", "Te", "Te", "Zn", "Zn", "Te", "Te", "Zn", "Zn", "Te", "Te", "Zn", "Zn", "Te", "Te", "Zn", "Zn", "Te", "Te", "Zn", "Zn", "Te", "Zn", "Zn", "Te", "Zn", "Te", "Te", "Zn", "Zn", "Zn", "Te", "Te", "Te", "Zn", "Te", "Zn", "Pt", "Pt", "Pt", "Pt", "Ti", "Ti", "Ti", "Pt", "Ti", "Pt", "Pt", "Pt", "Ti", "Pt", "Pt", "Ti", "Pt", "Pt", "Pt", "Ti", "Pt", "Ti", "Ti", "Pt", "Ti", "Pt", "Pt", "Pt", "Ti", "Pt", "Pt", "Ti"], "cartesian_positions_angstrom": [[-0.006, 6.622, -15.659], [2.171, 8.522, -15.446], [-2.183, 8.523, -15.445], [-0.006, 4.028, -14.915], [-0.006, 10.824, -14.751], [-2.181, 6.179, -14.257], [2.17, 6.179, -14.257], [-0.006, 1.532, -13.709], [-0.006, 8.387, -13.69], [-2.094, 3.886, -13.211], [2.082, 3.886, -13.21], [-0.005, 5.742, -12.609], [-0.006, 11.356, -12.274], [-2.078, 7.645, -11.78], [2.069, 7.646, -11.78], [-0.002, 4.655, -9.928], [-0.002, 10.767, -9.678], [2.139, 3.19, -9.575], [-2.143, 3.19, -9.575], [-0.002, 6.055, -7.653], [2.143, 7.643, -7.543], [-2.146, 7.643, -7.543], [-0.001, 0.055, -7.523], [0.0, 10.701, -5.405], [0.0, 4.586, -5.405], [2.162, 3.057, -5.405], [-2.162, 3.057, -5.405], [-2.162, 7.643, -3.243], [2.162, 7.643, -3.243], [-4.324, 6.115, -3.243], [0.0, 6.115, -3.243], [0.0, 10.701, -1.081], [0.0, 4.586, -1.081], [-2.162, 9.172, -1.081], [-2.162, 3.057, -1.081], [-2.162, 7.643, 1.081], [2.162, 7.643, 1.081], [-4.324, 6.115, 1.081], [0.0, 6.115, 1.081], [0.0, 10.701, 3.243], [0.0, 4.586, 3.243], [-2.162, 9.172, 3.243], [-2.162, 3.057, 3.243], [-2.162, 7.643, 5.405], [2.162, 7.643, 5.405], [-4.324, 6.115, 5.405], [0.0, 6.115, 5.405], [0.002, 10.698, 7.53], [-2.153, 9.165, 7.561], [2.158, 9.165, 7.561], [0.002, 4.574, 7.59], [0.004, 0.035, 9.637], [-2.133, 7.624, 9.709], [2.141, 7.623, 9.709], [0.004, 6.069, 9.78], [2.18, 3.126, 11.773], [-2.166, 3.127, 11.773], [0.007, 10.786, 11.782], [0.007, 4.558, 12.012], [2.013, 7.884, 14.189], [0.008, 11.872, 14.221], [-1.996, 7.884, 14.189], [0.008, 4.334, 14.767], [0.008, 9.636, 15.484], [2.217, 5.527, 15.669], [-2.201, 5.526, 15.669], [0.007, 1.823, 16.149], [0.007, 7.104, 16.217], [2.105, 3.232, 16.772], [-2.09, 3.232, 16.773], [0.007, 4.73, 17.32], [0.007, 11.493, 17.481], [-2.169, 6.989, 17.933], [2.182, 6.989, 17.933], [0.007, 8.879, 18.214], [0.007, 2.474, 18.926], [-2.183, 4.415, 19.16], [2.196, 4.415, 19.16], [0.007, 6.385, 19.412], [0.007, 12.264, 20.101], [-2.156, 8.015, 20.402], [2.17, 8.015, 20.402], [0.007, 9.572, 20.833], [0.007, 4.239, 21.035], [2.183, 5.667, 21.539], [-2.169, 5.667, 21.54], [0.007, 7.101, 22.043], [0.007, 1.751, 22.249], [2.17, 3.309, 22.656], [-2.156, 3.309, 22.656], [0.007, 11.302, 22.982], [0.007, 4.974, 23.675], [-2.169, 6.921, 23.916], [2.183, 6.921, 23.916], [0.007, 8.85, 24.157]]}}], "notes_on_the_results": {"notes": ["the search could add or remove atoms at the chemical potentials given, as if from a reservoir, and the interface energy includes what that gained; had the two crystals been their only source, with pure elements left over, the same cells would give 1.25 J/m², or less if those elements reacted in turn", "the calculated gap is 0.2 to 0.4 eV narrower than the measured one"]}, "run_times": ["structure search with the learned potential PET-MAD (95 atoms): 541 s on 16 vCPUs (AMD EPYC).", "r²SCAN relaxation in our DFT code (95 atoms): 119 s on 16 vCPUs (AMD EPYC).", "r²SCAN single point in our DFT code (95 atoms): 450 s on 16 vCPUs (AMD EPYC)."]}